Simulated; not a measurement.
{"material": "amorphous Be₀.₇Mg₀.₃O₁ on GaN", "family": "amorphous insulators on GaN and silicon carbide", "design": {"channel": "GaN", "host": "Be", "guest": "Mg", "share": 0.3, "nitrogen": 0}, "what": "one periodic stack of amorphous Be₀.₇Mg₀.₃O₁ and GaN(0001), with two interfaces", "formula": "Be54Ga120Mg23H18N120O86", "method": "Quenched from the melt with the learned potential PET-MAD, and partly relaxed in r²SCAN with the channel's inner planes held. The barriers use this stack's line-up, HSE06 edges for the channel, and dielectric-dependent PBE0 edges for the vibrating glass. The channel is two mirrored halves, whose backs are capped with hydrogen and face each other across a gap.", "check_against_measurements": {"summary": "Barriers for holes were compared with 18 photoemission values from three groups, mostly of simple oxides on GaN. A change of insulator within one group's values was 0.63 eV off, against 1.03 eV for predicting no change, but among the metal oxides alone it was hardly better than predicting no change. Barriers for electrons failed the same check (1.6 eV off, no better than no change), and oxynitrides, the interface's own dipole and the other properties are unchecked.", "properties": {"barrier for holes": {"bar": "missed, with an error in a change of 0.63 eV, where 0.5 was allowed and predicting no change gives 1.03", "least_change_taken_as_resolved": "0.65 eV"}}, "failed": {"barrier for electrons": "an error in a change of 1.63 eV, against a bar of 0.50 and 1.60 for predicting no change"}}, "known_limit": "Against 12 measured cases on GaN and SiC, ten of this method's conduction edges were within about 0.8 eV, as often high as low. MgO's was about 3 eV too low, and that of an oxide of Al and Ti 1.5 eV too high. So a change in the barrier for electrons between insulators was no better than predicting none.", "caveats": ["By our own rule, a cell is partly crystallised if its cations' strongest Bragg peak is over half a perfect crystal's. Glassy ones have 0.15 to 0.4 of it, and some lie between.", "The hybrid's gaps of these glasses can miss those of real films by about 2 eV either way. Silica's is 9.9 eV against a measured 8.9 (Afanas'ev and Stesmans, 2000), and MgO's barriers on GaN are 2.3 eV for holes and 0.1 for electrons, against a measured 1.2 and 2.8 (Supardan and colleagues, 2019)."], "quench_ps": 13.8, "partly_crystallised": false, "strongest_bragg_peak_of_the_cations": 0.131, "barriers_ev": {"electrons": 2.866, "holes": 1.345}, "r2scan_gap_at_one_k_point_ev": 2.134, "largest_force_left_ev_angstrom": 0.077, "structure_from_learned_potential": {"lattice_angstrom": [[9.567, 5.524, 0.0], [-9.567, 5.524, 0.0], [0.0, 0.0, 45.564]], "sites_fractional": [["Ga", 0.007, 0.4995, 0.6166], ["Ga", 0.1703, 0.83, 0.6162], ["Ga", 0.0088, 0.0058, 0.6166], ["Ga", 0.1737, 0.3381, 0.6157], ["Ga", 0.3359, 0.6683, 0.6141], ["Ga", 0.3339, 0.1642, 0.6133], ["Ga", 0.5061, 0.5011, 0.6159], ["Ga", 0.6628, 0.8285, 0.6161], ["Ga", 0.5038, 0.001, 0.6148], ["Ga", 0.6711, 0.3315, 0.6137], ["Ga", 0.8414, 0.6716, 0.6165], ["Ga", 0.8378, 0.17, 0.615], ["N", 0.1668, 0.6639, 0.6008], ["N", 0.3352, 0.9963, 0.6016], ["N", 0.1697, 0.1711, 0.6007], ["N", 0.3406, 0.503, 0.6018], ["N", 0.503, 0.8348, 0.6004], ["N", 0.5041, 0.3337, 0.6014], ["N", 0.6734, 0.668, 0.6021], ["N", 0.8345, 0.998, 0.604], ["N", 0.6704, 0.1656, 0.6005], ["N", 0.8395, 0.5018, 0.6027], ["N", 0.0067, 0.8385, 0.6022], ["N", 0.0043, 0.3342, 0.6013], ["Ga", 0.1662, 0.6661, 0.5585], ["Ga", 0.3333, 0.9987, 0.5586], ["Ga", 0.1664, 0.1673, 0.5584], ["Ga", 0.3342, 0.5001, 0.5588], ["Ga", 0.5006, 0.8336, 0.5583], ["Ga", 0.5006, 0.3339, 0.5585], ["Ga", 0.6678, 0.6669, 0.5591], ["Ga", 0.8335, 0.9993, 0.5596], ["Ga", 0.667, 0.1662, 0.5581], ["Ga", 0.8349, 0.5008, 0.5592], ["Ga", 0.0011, 0.8342, 0.5592], ["Ga", 0.0007, 0.3339, 0.5587], ["N", 0.0, 0.5, 0.5447], ["N", 0.1667, 0.8333, 0.5447], ["N", 0.0, 0.0, 0.5447], ["N", 0.1667, 0.3333, 0.5447], ["N", 0.3333, 0.6667, 0.5447], ["N", 0.3333, 0.1667, 0.5447], ["N", 0.5, 0.5, 0.5447], ["N", 0.6667, 0.8333, 0.5447], ["N", 0.5, 0.0, 0.5447], ["N", 0.6667, 0.3333, 0.5447], ["N", 0.8333, 0.6667, 0.5447], ["N", 0.8333, 0.1667, 0.5447], ["Ga", 0.0, 0.5, 0.5018], ["Ga", 0.1667, 0.8333, 0.5018], ["Ga", 0.0, 0.0, 0.5018], ["Ga", 0.1667, 0.3333, 0.5018], ["Ga", 0.3333, 0.6667, 0.5018], ["Ga", 0.3333, 0.1667, 0.5018], ["Ga", 0.5, 0.5, 0.5018], ["Ga", 0.6667, 0.8333, 0.5018], ["Ga", 0.5, 0.0, 0.5018], ["Ga", 0.6667, 0.3333, 0.5018], ["Ga", 0.8333, 0.6667, 0.5018], ["Ga", 0.8333, 0.1667, 0.5018], ["N", 0.1667, 0.6667, 0.4877], ["N", 0.3333, 1.0, 0.4877], ["N", 0.1667, 0.1667, 0.4877], ["N", 0.3333, 0.5, 0.4877], ["N", 0.5, 0.8333, 0.4877], ["N", 0.5, 0.3333, 0.4877], ["N", 0.6667, 0.6667, 0.4877], ["N", 0.8333, 1.0, 0.4877], ["N", 0.6667, 0.1667, 0.4877], ["N", 0.8333, 0.5, 0.4877], ["N", 0.0, 0.8333, 0.4877], ["N", 1.0, 0.3333, 0.4877], ["Ga", 0.1667, 0.6667, 0.4448], ["Ga", 0.3333, 1.0, 0.4448], ["Ga", 0.1667, 0.1667, 0.4448], ["Ga", 0.3333, 0.5, 0.4448], ["Ga", 0.5, 0.8333, 0.4448], ["Ga", 0.5, 0.3333, 0.4448], ["Ga", 0.6667, 0.6667, 0.4448], ["Ga", 0.8333, 1.0, 0.4448], ["Ga", 0.6667, 0.1667, 0.4448], ["Ga", 0.8333, 0.5, 0.4448], ["Ga", 0.0, 0.8333, 0.4448], ["Ga", 1.0, 0.3333, 0.4448], ["N", 0.0, 0.5, 0.4307], ["N", 0.1667, 0.8333, 0.4307], ["N", 0.0, 0.0, 0.4307], ["N", 0.1667, 0.3333, 0.4307], ["N", 0.3333, 0.6667, 0.4307], ["N", 0.3333, 0.1667, 0.4307], ["N", 0.5, 0.5, 0.4307], ["N", 0.6667, 0.8333, 0.4307], ["N", 0.5, 0.0, 0.4307], ["N", 0.6667, 0.3333, 0.4307], ["N", 0.8333, 0.6667, 0.4307], ["N", 0.8333, 0.1667, 0.4307], ["Ga", 0.0, 0.5, 0.3878], ["Ga", 0.1667, 0.8333, 0.3878], ["Ga", 0.0, 0.0, 0.3878], ["Ga", 0.1667, 0.3333, 0.3878], ["Ga", 0.3333, 0.6667, 0.3878], ["Ga", 0.3333, 0.1667, 0.3878], ["Ga", 0.5, 0.5, 0.3878], ["Ga", 0.6667, 0.8333, 0.3878], ["Ga", 0.5, 0.0, 0.3878], ["Ga", 0.6667, 0.3333, 0.3878], ["Ga", 0.8333, 0.6667, 0.3878], ["Ga", 0.8333, 0.1667, 0.3878], ["N", 0.1667, 0.6667, 0.3737], ["N", 0.3333, 1.0, 0.3737], ["N", 0.1667, 0.1667, 0.3737], ["N", 0.3333, 0.5, 0.3737], ["N", 0.5, 0.8333, 0.3737], ["N", 0.5, 0.3333, 0.3737], ["N", 0.6667, 0.6667, 0.3737], ["N", 0.8333, 1.0, 0.3737], ["N", 0.6667, 0.1667, 0.3737], ["N", 0.8333, 0.5, 0.3737], ["N", 0.0, 0.8333, 0.3737], ["N", 1.0, 0.3333, 0.3737], ["H", 0.3333, 1.0, 0.3513], ["H", 0.1667, 0.1667, 0.3513], ["H", 0.3333, 0.5, 0.3513], ["H", 0.5, 0.8333, 0.3513], ["H", 0.6667, 0.6667, 0.3513], ["H", 0.6667, 0.1667, 0.3513], ["H", 0.8333, 0.5, 0.3513], ["H", 0.0, 0.8333, 0.3513], ["H", 1.0, 0.3333, 0.3513], ["Ga", 0.9965, 0.497, 0.0011], ["Ga", 0.1646, 0.8267, 0.9988], ["Ga", 0.9944, 0.9941, 0.001], ["Ga", 0.158, 0.3301, 0.0036], ["Ga", 0.3263, 0.6611, 0.0016], ["Ga", 0.3295, 0.1682, 0.9975], ["Ga", 0.5014, 0.5035, 0.001], ["Ga", 0.6651, 0.8346, 0.0016], ["Ga", 0.4924, 0.9921, 0.0008], ["Ga", 0.6705, 0.3301, 0.9996], ["Ga", 0.8319, 0.666, 0.9999], ["Ga", 0.8325, 0.1609, 0.0001], ["N", 0.1621, 0.6626, 0.0154], ["N", 0.3273, 0.0005, 0.0126], ["N", 0.1628, 0.1618, 0.0138], ["N", 0.3313, 0.4962, 0.0146], ["N", 0.4952, 0.8268, 0.0152], ["N", 0.5006, 0.3318, 0.012], ["N", 0.6669, 0.6676, 0.0145], ["N", 0.8323, 0.998, 0.0155], ["N", 0.6637, 0.1606, 0.0129], ["N", 0.8304, 0.4995, 0.0142], ["N", 0.0, 0.8302, 0.0136], ["N", 0.9908, 0.3293, 0.0156], ["Ga", 0.1661, 0.6665, 0.0575], ["Ga", 0.3319, 0.0001, 0.0562], ["Ga", 0.1666, 0.1652, 0.057], ["Ga", 0.3337, 0.5003, 0.0575], ["Ga", 0.4995, 0.8325, 0.0575], ["Ga", 0.5, 0.3326, 0.0562], ["Ga", 0.6673, 0.6672, 0.0573], ["Ga", 0.8335, 0.0001, 0.0577], ["Ga", 0.6666, 0.1659, 0.0566], ["Ga", 0.8332, 0.5003, 0.057], ["Ga", 0.0004, 0.8326, 0.0568], ["Ga", 0.9982, 0.3329, 0.0578], ["N", 0.0, 0.5, 0.071], ["N", 0.1667, 0.8333, 0.071], ["N", 0.0, 0.0, 0.071], ["N", 0.1667, 0.3333, 0.071], ["N", 0.3333, 0.6667, 0.071], ["N", 0.3333, 0.1667, 0.071], ["N", 0.5, 0.5, 0.071], ["N", 0.6667, 0.8333, 0.071], ["N", 0.5, 0.0, 0.071], ["N", 0.6667, 0.3333, 0.071], ["N", 0.8333, 0.6667, 0.071], ["N", 0.8333, 0.1667, 0.071], ["Ga", 0.0, 0.5, 0.114], ["Ga", 0.1667, 0.8333, 0.114], ["Ga", 0.0, 0.0, 0.114], ["Ga", 0.1667, 0.3333, 0.114], ["Ga", 0.3333, 0.6667, 0.114], ["Ga", 0.3333, 0.1667, 0.114], ["Ga", 0.5, 0.5, 0.114], ["Ga", 0.6667, 0.8333, 0.114], ["Ga", 0.5, 0.0, 0.114], ["Ga", 0.6667, 0.3333, 0.114], ["Ga", 0.8333, 0.6667, 0.114], ["Ga", 0.8333, 0.1667, 0.114], ["N", 0.1667, 0.6667, 0.1281], ["N", 0.3333, 1.0, 0.1281], ["N", 0.1667, 0.1667, 0.1281], ["N", 0.3333, 0.5, 0.1281], ["N", 0.5, 0.8333, 0.1281], ["N", 0.5, 0.3333, 0.1281], ["N", 0.6667, 0.6667, 0.1281], ["N", 0.8333, 1.0, 0.1281], ["N", 0.6667, 0.1667, 0.1281], ["N", 0.8333, 0.5, 0.1281], ["N", 0.0, 0.8333, 0.1281], ["N", 1.0, 0.3333, 0.1281], ["Ga", 0.1667, 0.6667, 0.171], ["Ga", 0.3333, 1.0, 0.171], ["Ga", 0.1667, 0.1667, 0.171], ["Ga", 0.3333, 0.5, 0.171], ["Ga", 0.5, 0.8333, 0.171], ["Ga", 0.5, 0.3333, 0.171], ["Ga", 0.6667, 0.6667, 0.171], ["Ga", 0.8333, 1.0, 0.171], ["Ga", 0.6667, 0.1667, 0.171], ["Ga", 0.8333, 0.5, 0.171], ["Ga", 0.0, 0.8333, 0.171], ["Ga", 1.0, 0.3333, 0.171], ["N", 0.0, 0.5, 0.1851], ["N", 0.1667, 0.8333, 0.1851], ["N", 0.0, 0.0, 0.1851], ["N", 0.1667, 0.3333, 0.1851], ["N", 0.3333, 0.6667, 0.1851], ["N", 0.3333, 0.1667, 0.1851], ["N", 0.5, 0.5, 0.1851], ["N", 0.6667, 0.8333, 0.1851], ["N", 0.5, 0.0, 0.1851], ["N", 0.6667, 0.3333, 0.1851], ["N", 0.8333, 0.6667, 0.1851], ["N", 0.8333, 0.1667, 0.1851], ["Ga", 0.0, 0.5, 0.228], ["Ga", 0.1667, 0.8333, 0.228], ["Ga", 0.0, 0.0, 0.228], ["Ga", 0.1667, 0.3333, 0.228], ["Ga", 0.3333, 0.6667, 0.228], ["Ga", 0.3333, 0.1667, 0.228], ["Ga", 0.5, 0.5, 0.228], ["Ga", 0.6667, 0.8333, 0.228], ["Ga", 0.5, 0.0, 0.228], ["Ga", 0.6667, 0.3333, 0.228], ["Ga", 0.8333, 0.6667, 0.228], ["Ga", 0.8333, 0.1667, 0.228], ["N", 0.1667, 0.6667, 0.2421], ["N", 0.3333, 1.0, 0.2421], ["N", 0.1667, 0.1667, 0.2421], ["N", 0.3333, 0.5, 0.2421], ["N", 0.5, 0.8333, 0.2421], ["N", 0.5, 0.3333, 0.2421], ["N", 0.6667, 0.6667, 0.2421], ["N", 0.8333, 1.0, 0.2421], ["N", 0.6667, 0.1667, 0.2421], ["N", 0.8333, 0.5, 0.2421], ["N", 0.0, 0.8333, 0.2421], ["N", 1.0, 0.3333, 0.2421], ["H", 0.3333, 1.0, 0.2644], ["H", 0.1667, 0.1667, 0.2644], ["H", 0.3333, 0.5, 0.2644], ["H", 0.5, 0.8333, 0.2644], ["H", 0.6667, 0.6667, 0.2644], ["H", 0.6667, 0.1667, 0.2644], ["H", 0.8333, 0.5, 0.2644], ["H", 0.0, 0.8333, 0.2644], ["H", 1.0, 0.3333, 0.2644], ["O", 0.3654, 0.669, 0.7446], ["Be", 0.3787, 0.7301, 0.7773], ["O", 0.4816, 0.9862, 0.8234], ["O", 0.4938, 0.2694, 0.7109], ["Be", 0.0115, 0.7816, 0.6705], ["Mg", 0.6194, 0.4741, 0.7822], ["Be", 0.9917, 0.8702, 0.7283], ["O", 0.3689, 0.9153, 0.8831], ["O", 0.8078, 0.5817, 0.7625], ["Mg", 0.4728, 0.7994, 0.8316], ["O", 0.1589, 0.356, 0.6553], ["O", 0.5736, 0.0612, 0.7652], ["Be", 0.4486, 0.8266, 0.8876], ["Be", 0.0135, 0.3378, 0.6683], ["Mg", 0.3717, 0.3284, 0.7314], ["Mg", 0.9678, 0.1892, 0.7867], ["O", 0.1256, 0.6571, 0.9145], ["O", 0.3286, 0.164, 0.6529], ["Be", 0.4203, 0.0452, 0.9014], ["Be", 0.3557, 0.7479, 0.7171], ["O", 0.6791, 0.8603, 0.9612], ["Be", 0.6819, 0.8579, 0.8892], ["Be", 0.8867, 0.3548, 0.8797], ["Be", 0.8699, 0.7609, 0.7683], ["Be", 0.5598, 0.6397, 0.6713], ["Be", 0.8646, 0.4126, 0.943], ["Be", 0.0109, 0.2251, 0.9477], ["Be", 0.8265, 0.464, 0.7401], ["O", 0.3169, 0.1971, 0.9561], ["O", 0.0662, 0.1147, 0.8132], ["O", 0.4717, 0.9571, 0.962], ["Be", 0.1863, 0.6684, 0.6681], ["Be", 0.0021, 0.445, 0.7789], ["Be", 0.4991, 0.9544, 0.7892], ["O", 0.0533, 0.8271, 0.7019], ["O", 0.841, 0.0574, 0.7575], ["Be", 0.1461, 0.6277, 0.9487], ["Be", 0.2146, 0.3553, 0.688], ["O", 0.7547, 0.4703, 0.7089], ["O", 0.301, 0.4596, 0.7133], ["Be", 0.6583, 0.2722, 0.9237], ["O", 0.8124, 0.3691, 0.9111], ["O", 0.8682, 0.6757, 0.6567], ["O", 0.2166, 0.8002, 0.8338], ["O", 0.7256, 0.5449, 0.8207], ["Mg", 0.8396, 0.4944, 0.6714], ["O", 0.8007, 0.0663, 0.8167], ["O", 0.5105, 0.5093, 0.7504], ["Be", 0.3338, 0.3501, 0.8346], ["O", 0.0363, 0.0343, 0.657], ["Be", 0.8268, 0.9762, 0.9481], ["O", 0.1946, 0.3721, 0.8376], ["Be", 0.4814, 0.8306, 0.6635], ["O", 0.0547, 0.1815, 0.9187], ["Be", 0.3891, 0.2017, 0.7853], ["O", 0.3326, 0.7041, 0.6533], ["O", 0.7283, 0.3012, 0.7458], ["Mg", 0.1638, 0.5286, 0.8426], ["O", 0.1484, 0.7906, 0.6563], ["O", 0.0297, 0.2714, 0.7006], ["O", 0.9835, 0.108, 0.866], ["O", 0.55, 0.2784, 0.7872], ["O", 0.5719, 0.6707, 0.7047], ["Mg", 0.4166, 0.5577, 0.8778], ["O", 0.3173, 0.1083, 0.9043], ["O", 0.7921, 0.9763, 0.9119], ["Be", 0.3251, 0.9441, 0.8177], ["O", 0.0386, 0.6025, 0.7963], ["O", 0.6207, 0.6954, 0.8989], ["Be", 0.2179, 0.1403, 0.8151], ["Be", 0.8548, 0.964, 0.733], ["O", 0.0016, 0.4956, 0.9603], ["Be", 0.4066, 0.2156, 0.9284], ["Mg", 0.1362, 0.0552, 0.9271], ["Mg", 0.8949, 0.9708, 0.8345], ["O", 0.961, 0.9634, 0.9598], ["Mg", 0.5442, 0.6959, 0.9381], ["O", 0.9868, 0.5159, 0.7465], ["Be", 0.4926, 0.0052, 0.6932], ["O", 0.4722, 0.8091, 0.9206], ["O", 0.1407, 0.3279, 0.9641], ["O", 0.014, 0.0282, 0.7236], ["O", 0.2276, 0.2202, 0.6969], ["O", 0.7861, 0.2492, 0.8559], ["Be", 0.6834, 0.1723, 0.6664], ["O", 0.2997, 0.4184, 0.9061], ["Mg", 0.8787, 0.4856, 0.8253], ["Be", 0.9851, 0.6414, 0.7657], ["O", 0.5364, 0.0028, 0.6551], ["Be", 0.3831, 0.1204, 0.7223], ["O", 0.5496, 0.3376, 0.9192], ["Mg", 0.3179, 0.385, 0.9461], ["O", 0.7911, 0.7757, 0.8542], ["O", 0.3207, 0.1404, 0.7511], ["O", 0.3293, 0.3011, 0.7998], ["O", 0.7138, 0.3516, 0.9592], ["O", 0.2579, 0.1955, 0.8508], ["Be", 0.0607, 0.5393, 0.8923], ["Mg", 0.5902, 0.0963, 0.858], ["Mg", 0.2229, 0.9492, 0.7673], ["O", 0.0437, 0.3905, 0.8948], ["Mg", 0.4991, 0.3171, 0.6698], ["Mg", 0.9002, 0.0713, 0.6788], ["O", 0.346, 0.9822, 0.7062], ["O", 0.4717, 0.4852, 0.844], ["Mg", 0.6968, 0.6088, 0.7264], ["Mg", 0.2607, 0.4375, 0.7946], ["Be", 0.1403, 0.3362, 0.9023], ["Be", 0.6117, 0.4883, 0.8447], ["Be", 0.7157, 0.6658, 0.8782], ["O", 0.6738, 0.3134, 0.6545], ["O", 0.1035, 0.3821, 0.7692], ["Be", 0.1044, 0.7745, 0.9269], ["O", 0.9922, 0.522, 0.8615], ["O", 0.8453, 0.1965, 0.6563], ["Mg", 0.6658, 0.502, 0.9431], ["Be", 0.9324, 0.0895, 0.8963], ["O", 0.8541, 0.1377, 0.9591], ["O", 0.1589, 0.7844, 0.9593], ["Be", 0.3544, 0.1756, 0.8709], ["O", 0.6788, 0.5117, 0.8763], ["O", 0.5726, 0.1176, 0.913], ["Be", 0.0891, 0.1745, 0.7137], ["O", 0.2852, 0.052, 0.8049], ["O", 0.5915, 0.8921, 0.8687], ["Mg", 0.7289, 0.9195, 0.7861], ["O", 0.0329, 0.8087, 0.7598], ["O", 0.5318, 0.8238, 0.7904], ["Be", 0.4402, 0.5812, 0.7298], ["O", 0.3096, 0.8387, 0.7814], ["Mg", 0.7225, 0.1109, 0.7353], ["O", 0.4882, 0.8542, 0.6993], ["O", 0.2107, 0.6978, 0.7029], ["O", 0.5108, 0.2342, 0.8654], ["Be", 0.649, 0.2972, 0.7156], ["O", 0.3338, 0.6843, 0.8666], ["Be", 0.9309, 0.8168, 0.9457], ["O", 0.5211, 0.5002, 0.6565], ["Be", 0.6191, 0.2146, 0.7697], ["Be", 0.3894, 0.8113, 0.9478], ["O", 0.6382, 0.1509, 0.6995], ["O", 0.8956, 0.3331, 0.8032], ["O", 0.8254, 0.6729, 0.9587], ["Be", 0.202, 0.8416, 0.6994], ["O", 0.5078, 0.5228, 0.9597], ["O", 0.0288, 0.8524, 0.9196], ["Be", 0.1981, 0.7127, 0.8038], ["Be", 0.5887, 0.3606, 0.8856], ["Be", 0.1926, 0.1267, 0.6688], ["O", 0.8221, 0.8072, 0.798], ["O", 0.2894, 0.6263, 0.8061], ["Be", 0.2712, 0.7929, 0.8633], ["Be", 0.8241, 0.21, 0.826], ["O", 0.6036, 0.7873, 0.6558], ["O", 0.824, 0.8047, 0.7388], ["O", 0.7566, 0.966, 0.7067], ["Mg", 0.6296, 0.0011, 0.9344], ["O", 0.3044, 0.6585, 0.9609], ["Be", 0.6213, 0.8326, 0.7008], ["Be", 0.1075, 0.2016, 0.8448], ["O", 0.0204, 0.4951, 0.6594], ["Mg", 0.1507, 0.4969, 0.732], ["Be", 0.7842, 0.7074, 0.8239]]}, "structure_after_r2scan": {"lattice_angstrom": [[9.567, 5.524, 0.0], [-9.567, 5.524, 0.0], [0.0, 0.0, 45.564]], "sites_fractional": [["Ga", 0.0017, 0.4972, 0.617], ["Ga", 0.1665, 0.8301, 0.6154], ["Ga", 0.0058, 0.0063, 0.6165], ["Ga", 0.1698, 0.3383, 0.6158], ["Ga", 0.3334, 0.6699, 0.6143], ["Ga", 0.3308, 0.1648, 0.6135], ["Ga", 0.5036, 0.5019, 0.616], ["Ga", 0.6606, 0.8291, 0.6158], ["Ga", 0.5017, 0.0018, 0.6146], ["Ga", 0.6679, 0.3316, 0.6138], ["Ga", 0.8388, 0.6721, 0.6165], ["Ga", 0.8344, 0.1691, 0.6151], ["N", 0.1633, 0.6628, 0.601], ["N", 0.3329, 0.9973, 0.6016], ["N", 0.1672, 0.1717, 0.6007], ["N", 0.338, 0.5041, 0.6021], ["N", 0.5006, 0.8355, 0.6002], ["N", 0.5011, 0.3341, 0.6014], ["N", 0.6708, 0.6683, 0.602], ["N", 0.832, 0.9981, 0.6036], ["N", 0.6682, 0.1664, 0.6004], ["N", 0.8362, 0.5021, 0.6025], ["N", 0.0038, 0.839, 0.6019], ["N", 0.0009, 0.3334, 0.6011], ["Ga", 0.1657, 0.6656, 0.5587], ["Ga", 0.3332, 0.9991, 0.5587], ["Ga", 0.1662, 0.1675, 0.5585], ["Ga", 0.3339, 0.5004, 0.5591], ["Ga", 0.5002, 0.8337, 0.5583], ["Ga", 0.5002, 0.3339, 0.5587], ["Ga", 0.6675, 0.667, 0.5591], ["Ga", 0.8331, 0.9995, 0.5596], ["Ga", 0.6669, 0.1664, 0.5582], ["Ga", 0.8346, 0.5009, 0.5593], ["Ga", 0.0005, 0.8343, 0.5591], ["Ga", 0.0003, 0.3339, 0.5588], ["N", 0.0, 0.5, 0.5447], ["N", 0.1667, 0.8333, 0.5447], ["N", 0.0, 0.0, 0.5447], ["N", 0.1667, 0.3333, 0.5447], ["N", 0.3333, 0.6667, 0.5447], ["N", 0.3333, 0.1667, 0.5447], ["N", 0.5, 0.5, 0.5447], ["N", 0.6667, 0.8333, 0.5447], ["N", 0.5, 0.0, 0.5447], ["N", 0.6667, 0.3333, 0.5447], ["N", 0.8333, 0.6667, 0.5447], ["N", 0.8333, 0.1667, 0.5447], ["Ga", 0.0, 0.5, 0.5018], ["Ga", 0.1667, 0.8333, 0.5018], ["Ga", 0.0, 0.0, 0.5018], ["Ga", 0.1667, 0.3333, 0.5018], ["Ga", 0.3333, 0.6667, 0.5018], ["Ga", 0.3333, 0.1667, 0.5018], ["Ga", 0.5, 0.5, 0.5018], ["Ga", 0.6667, 0.8333, 0.5018], ["Ga", 0.5, 0.0, 0.5018], ["Ga", 0.6667, 0.3333, 0.5018], ["Ga", 0.8333, 0.6667, 0.5018], ["Ga", 0.8333, 0.1667, 0.5018], ["N", 0.1667, 0.6667, 0.4877], ["N", 0.3333, 1.0, 0.4877], ["N", 0.1667, 0.1667, 0.4877], ["N", 0.3333, 0.5, 0.4877], ["N", 0.5, 0.8333, 0.4877], ["N", 0.5, 0.3333, 0.4877], ["N", 0.6667, 0.6667, 0.4877], ["N", 0.8333, 1.0, 0.4877], ["N", 0.6667, 0.1667, 0.4877], ["N", 0.8333, 0.5, 0.4877], ["N", 0.0, 0.8333, 0.4877], ["N", 1.0, 0.3333, 0.4877], ["Ga", 0.1667, 0.6667, 0.4448], ["Ga", 0.3333, 1.0, 0.4448], ["Ga", 0.1667, 0.1667, 0.4448], ["Ga", 0.3333, 0.5, 0.4448], ["Ga", 0.5, 0.8333, 0.4448], ["Ga", 0.5, 0.3333, 0.4448], ["Ga", 0.6667, 0.6667, 0.4448], ["Ga", 0.8333, 1.0, 0.4448], ["Ga", 0.6667, 0.1667, 0.4448], ["Ga", 0.8333, 0.5, 0.4448], ["Ga", 0.0, 0.8333, 0.4448], ["Ga", 1.0, 0.3333, 0.4448], ["N", 0.0, 0.5, 0.4307], ["N", 0.1667, 0.8333, 0.4307], ["N", 0.0, 0.0, 0.4307], ["N", 0.1667, 0.3333, 0.4307], ["N", 0.3333, 0.6667, 0.4307], ["N", 0.3333, 0.1667, 0.4307], ["N", 0.5, 0.5, 0.4307], ["N", 0.6667, 0.8333, 0.4307], ["N", 0.5, 0.0, 0.4307], ["N", 0.6667, 0.3333, 0.4307], ["N", 0.8333, 0.6667, 0.4307], ["N", 0.8333, 0.1667, 0.4307], ["Ga", 0.0, 0.5, 0.3878], ["Ga", 0.1667, 0.8333, 0.3878], ["Ga", 0.0, 0.0, 0.3878], ["Ga", 0.1667, 0.3333, 0.3878], ["Ga", 0.3333, 0.6667, 0.3878], ["Ga", 0.3333, 0.1667, 0.3878], ["Ga", 0.5, 0.5, 0.3878], ["Ga", 0.6667, 0.8333, 0.3878], ["Ga", 0.5, 0.0, 0.3878], ["Ga", 0.6667, 0.3333, 0.3878], ["Ga", 0.8333, 0.6667, 0.3878], ["Ga", 0.8333, 0.1667, 0.3878], ["N", 0.1667, 0.6667, 0.3737], ["N", 0.3333, 1.0, 0.3737], ["N", 0.1667, 0.1667, 0.3737], ["N", 0.3333, 0.5, 0.3737], ["N", 0.5, 0.8333, 0.3737], ["N", 0.5, 0.3333, 0.3737], ["N", 0.6667, 0.6667, 0.3737], ["N", 0.8333, 1.0, 0.3737], ["N", 0.6667, 0.1667, 0.3737], ["N", 0.8333, 0.5, 0.3737], ["N", 0.0, 0.8333, 0.3737], ["N", 1.0, 0.3333, 0.3737], ["H", 0.3333, 1.0, 0.3513], ["H", 0.1667, 0.1667, 0.3513], ["H", 0.3333, 0.5, 0.3513], ["H", 0.5, 0.8333, 0.3513], ["H", 0.6667, 0.6667, 0.3513], ["H", 0.6667, 0.1667, 0.3513], ["H", 0.8333, 0.5, 0.3513], ["H", 0.0, 0.8333, 0.3513], ["H", 1.0, 0.3333, 0.3513], ["Ga", 0.9986, 0.4996, 0.0011], ["Ga", 0.1722, 0.8314, 0.9983], ["Ga", 0.9947, 0.9956, 0.0004], ["Ga", 0.1596, 0.3319, 0.0033], ["Ga", 0.3296, 0.6627, 0.0013], ["Ga", 0.3309, 0.1698, 0.9982], ["Ga", 0.5019, 0.5057, 0.0008], ["Ga", 0.6655, 0.8361, 0.0007], ["Ga", 0.4963, 0.9964, 0.002], ["Ga", 0.672, 0.3336, 0.9997], ["Ga", 0.8335, 0.6674, 0.9997], ["Ga", 0.8339, 0.1631, 0.9999], ["N", 0.1652, 0.6656, 0.015], ["N", 0.3298, 0.0033, 0.0135], ["N", 0.1628, 0.163, 0.0139], ["N", 0.3321, 0.4974, 0.0149], ["N", 0.4969, 0.8283, 0.0155], ["N", 0.502, 0.3345, 0.0123], ["N", 0.6689, 0.6699, 0.0143], ["N", 0.833, 0.999, 0.0153], ["N", 0.6674, 0.1652, 0.0135], ["N", 0.8331, 0.5023, 0.0145], ["N", 0.0041, 0.8323, 0.0127], ["N", 0.9928, 0.3317, 0.0155], ["Ga", 0.1665, 0.6669, 0.0572], ["Ga", 0.332, 0.0004, 0.0565], ["Ga", 0.1663, 0.1654, 0.0568], ["Ga", 0.3337, 0.5003, 0.0575], ["Ga", 0.4998, 0.8323, 0.0575], ["Ga", 0.5002, 0.3331, 0.0562], ["Ga", 0.6674, 0.6675, 0.057], ["Ga", 0.8333, 0.0, 0.0575], ["Ga", 0.6674, 0.1667, 0.0567], ["Ga", 0.8334, 0.5007, 0.057], ["Ga", 0.0011, 0.833, 0.0563], ["Ga", 0.9983, 0.333, 0.0576], ["N", 0.0, 0.5, 0.071], ["N", 0.1667, 0.8333, 0.071], ["N", 0.0, 0.0, 0.071], ["N", 0.1667, 0.3333, 0.071], ["N", 0.3333, 0.6667, 0.071], ["N", 0.3333, 0.1667, 0.071], ["N", 0.5, 0.5, 0.071], ["N", 0.6667, 0.8333, 0.071], ["N", 0.5, 0.0, 0.071], ["N", 0.6667, 0.3333, 0.071], ["N", 0.8333, 0.6667, 0.071], ["N", 0.8333, 0.1667, 0.071], ["Ga", 0.0, 0.5, 0.114], ["Ga", 0.1667, 0.8333, 0.114], ["Ga", 0.0, 0.0, 0.114], ["Ga", 0.1667, 0.3333, 0.114], ["Ga", 0.3333, 0.6667, 0.114], ["Ga", 0.3333, 0.1667, 0.114], ["Ga", 0.5, 0.5, 0.114], ["Ga", 0.6667, 0.8333, 0.114], ["Ga", 0.5, 0.0, 0.114], ["Ga", 0.6667, 0.3333, 0.114], ["Ga", 0.8333, 0.6667, 0.114], ["Ga", 0.8333, 0.1667, 0.114], ["N", 0.1667, 0.6667, 0.1281], ["N", 0.3333, 1.0, 0.1281], ["N", 0.1667, 0.1667, 0.1281], ["N", 0.3333, 0.5, 0.1281], ["N", 0.5, 0.8333, 0.1281], ["N", 0.5, 0.3333, 0.1281], ["N", 0.6667, 0.6667, 0.1281], ["N", 0.8333, 1.0, 0.1281], ["N", 0.6667, 0.1667, 0.1281], ["N", 0.8333, 0.5, 0.1281], ["N", 0.0, 0.8333, 0.1281], ["N", 1.0, 0.3333, 0.1281], ["Ga", 0.1667, 0.6667, 0.171], ["Ga", 0.3333, 1.0, 0.171], ["Ga", 0.1667, 0.1667, 0.171], ["Ga", 0.3333, 0.5, 0.171], ["Ga", 0.5, 0.8333, 0.171], ["Ga", 0.5, 0.3333, 0.171], ["Ga", 0.6667, 0.6667, 0.171], ["Ga", 0.8333, 1.0, 0.171], ["Ga", 0.6667, 0.1667, 0.171], ["Ga", 0.8333, 0.5, 0.171], ["Ga", 0.0, 0.8333, 0.171], ["Ga", 1.0, 0.3333, 0.171], ["N", 0.0, 0.5, 0.1851], ["N", 0.1667, 0.8333, 0.1851], ["N", 0.0, 0.0, 0.1851], ["N", 0.1667, 0.3333, 0.1851], ["N", 0.3333, 0.6667, 0.1851], ["N", 0.3333, 0.1667, 0.1851], ["N", 0.5, 0.5, 0.1851], ["N", 0.6667, 0.8333, 0.1851], ["N", 0.5, 0.0, 0.1851], ["N", 0.6667, 0.3333, 0.1851], ["N", 0.8333, 0.6667, 0.1851], ["N", 0.8333, 0.1667, 0.1851], ["Ga", 0.0, 0.5, 0.228], ["Ga", 0.1667, 0.8333, 0.228], ["Ga", 0.0, 0.0, 0.228], ["Ga", 0.1667, 0.3333, 0.228], ["Ga", 0.3333, 0.6667, 0.228], ["Ga", 0.3333, 0.1667, 0.228], ["Ga", 0.5, 0.5, 0.228], ["Ga", 0.6667, 0.8333, 0.228], ["Ga", 0.5, 0.0, 0.228], ["Ga", 0.6667, 0.3333, 0.228], ["Ga", 0.8333, 0.6667, 0.228], ["Ga", 0.8333, 0.1667, 0.228], ["N", 0.1667, 0.6667, 0.2421], ["N", 0.3333, 1.0, 0.2421], ["N", 0.1667, 0.1667, 0.2421], ["N", 0.3333, 0.5, 0.2421], ["N", 0.5, 0.8333, 0.2421], ["N", 0.5, 0.3333, 0.2421], ["N", 0.6667, 0.6667, 0.2421], ["N", 0.8333, 1.0, 0.2421], ["N", 0.6667, 0.1667, 0.2421], ["N", 0.8333, 0.5, 0.2421], ["N", 0.0, 0.8333, 0.2421], ["N", 1.0, 0.3333, 0.2421], ["H", 0.3333, 1.0, 0.2644], ["H", 0.1667, 0.1667, 0.2644], ["H", 0.3333, 0.5, 0.2644], ["H", 0.5, 0.8333, 0.2644], ["H", 0.6667, 0.6667, 0.2644], ["H", 0.6667, 0.1667, 0.2644], ["H", 0.8333, 0.5, 0.2644], ["H", 0.0, 0.8333, 0.2644], ["H", 1.0, 0.3333, 0.2644], ["O", 0.3597, 0.6715, 0.7441], ["Be", 0.3726, 0.7358, 0.7764], ["O", 0.4771, 0.9921, 0.8219], ["O", 0.4887, 0.2741, 0.7114], ["Be", 0.0078, 0.7837, 0.6705], ["Mg", 0.6129, 0.4813, 0.7829], ["Be", 0.9832, 0.8752, 0.7283], ["O", 0.3738, 0.9364, 0.8803], ["O", 0.801, 0.5884, 0.763], ["Mg", 0.4649, 0.8021, 0.8307], ["O", 0.1513, 0.3566, 0.6552], ["O", 0.5655, 0.0666, 0.764], ["Be", 0.4434, 0.8411, 0.8875], ["Be", 0.0022, 0.3361, 0.6678], ["Mg", 0.3645, 0.333, 0.7314], ["Mg", 0.9633, 0.2001, 0.7871], ["O", 0.1306, 0.6601, 0.9149], ["O", 0.323, 0.169, 0.6531], ["Be", 0.4364, 0.0813, 0.8953], ["Be", 0.352, 0.7547, 0.7176], ["O", 0.6726, 0.8607, 0.9605], ["Be", 0.6768, 0.8617, 0.889], ["Be", 0.8817, 0.3627, 0.8808], ["Be", 0.8632, 0.7686, 0.7692], ["Be", 0.559, 0.6452, 0.6712], ["Be", 0.8663, 0.4267, 0.9432], ["Be", 0.0105, 0.2273, 0.9478], ["Be", 0.822, 0.4707, 0.7404], ["O", 0.3159, 0.1961, 0.9572], ["O", 0.0626, 0.1257, 0.8133], ["O", 0.4764, 0.9679, 0.9637], ["Be", 0.2026, 0.6999, 0.6686], ["Be", 0.9992, 0.4563, 0.7794], ["Be", 0.4872, 0.9573, 0.7875], ["O", 0.0469, 0.8309, 0.7022], ["O", 0.8379, 0.0658, 0.7581], ["Be", 0.1549, 0.6239, 0.9478], ["Be", 0.206, 0.3579, 0.6879], ["O", 0.749, 0.4751, 0.7091], ["O", 0.2941, 0.4641, 0.7127], ["Be", 0.6589, 0.2833, 0.9255], ["O", 0.8098, 0.3848, 0.9115], ["O", 0.8644, 0.678, 0.6567], ["O", 0.2133, 0.8147, 0.8328], ["O", 0.7201, 0.5557, 0.8214], ["Mg", 0.8314, 0.4942, 0.6714], ["O", 0.795, 0.0777, 0.8175], ["O", 0.5034, 0.5134, 0.7503], ["Be", 0.3292, 0.3628, 0.8348], ["O", 0.031, 0.0351, 0.6568], ["Be", 0.8201, 0.977, 0.9476], ["O", 0.1898, 0.3836, 0.8374], ["Be", 0.4852, 0.8397, 0.6635], ["O", 0.0536, 0.1841, 0.9187], ["Be", 0.3854, 0.212, 0.7855], ["O", 0.3352, 0.7155, 0.6532], ["O", 0.7259, 0.307, 0.7458], ["Mg", 0.1588, 0.5405, 0.8412], ["O", 0.1429, 0.7936, 0.6554], ["O", 0.0211, 0.2734, 0.7006], ["O", 0.9797, 0.1186, 0.866], ["O", 0.5461, 0.2859, 0.7869], ["O", 0.5661, 0.6746, 0.7048], ["Mg", 0.4066, 0.5672, 0.8781], ["O", 0.31, 0.1179, 0.9046], ["O", 0.789, 0.9799, 0.9115], ["Be", 0.3251, 0.9633, 0.8202], ["O", 0.0347, 0.6142, 0.7966], ["O", 0.6059, 0.6989, 0.9001], ["Be", 0.2149, 0.1533, 0.8154], ["Be", 0.847, 0.9695, 0.7338], ["O", 0.006, 0.5054, 0.9604], ["Be", 0.4061, 0.2114, 0.9298], ["Mg", 0.1343, 0.0577, 0.9277], ["Mg", 0.8907, 0.9809, 0.8349], ["O", 0.956, 0.964, 0.9594], ["Mg", 0.5136, 0.6983, 0.9392], ["O", 0.9832, 0.5265, 0.7468], ["Be", 0.4878, 0.0099, 0.6946], ["O", 0.4562, 0.8229, 0.9206], ["O", 0.1425, 0.3301, 0.9639], ["O", 0.0021, 0.0303, 0.7222], ["O", 0.2192, 0.2227, 0.6971], ["O", 0.7828, 0.2583, 0.8569], ["Be", 0.6764, 0.1712, 0.6663], ["O", 0.294, 0.4265, 0.9061], ["Mg", 0.8769, 0.4992, 0.8262], ["Be", 0.9793, 0.6503, 0.7662], ["O", 0.5342, 0.0065, 0.6549], ["Be", 0.3792, 0.1269, 0.7235], ["O", 0.5442, 0.3433, 0.9204], ["Mg", 0.3187, 0.3832, 0.9452], ["O", 0.7775, 0.7814, 0.8558], ["O", 0.3138, 0.1473, 0.7518], ["O", 0.3272, 0.3128, 0.8], ["O", 0.7158, 0.3609, 0.9598], ["O", 0.2549, 0.2094, 0.8509], ["Be", 0.0617, 0.5442, 0.8924], ["Mg", 0.5963, 0.0903, 0.8558], ["Mg", 0.2169, 0.9568, 0.7687], ["O", 0.035, 0.3924, 0.8963], ["Mg", 0.4944, 0.3197, 0.6702], ["Mg", 0.8929, 0.0677, 0.6796], ["O", 0.3414, 0.9881, 0.7076], ["O", 0.4665, 0.4984, 0.8442], ["Mg", 0.6903, 0.6128, 0.727], ["Mg", 0.2579, 0.4475, 0.794], ["Be", 0.1349, 0.3404, 0.9026], ["Be", 0.6059, 0.5018, 0.8452], ["Be", 0.7004, 0.6682, 0.8795], ["O", 0.6658, 0.3124, 0.6544], ["O", 0.098, 0.3907, 0.7693], ["Be", 0.1183, 0.782, 0.9273], ["O", 0.9925, 0.5308, 0.862], ["O", 0.8356, 0.1894, 0.6562], ["Mg", 0.6625, 0.5144, 0.942], ["Be", 0.9295, 0.095, 0.8965], ["O", 0.8546, 0.1411, 0.9592], ["O", 0.1969, 0.8036, 0.9581], ["Be", 0.3423, 0.1834, 0.8722], ["O", 0.6659, 0.5133, 0.8768], ["O", 0.5716, 0.1302, 0.9147], ["Be", 0.0809, 0.1788, 0.7138], ["O", 0.2828, 0.064, 0.8056], ["O", 0.5873, 0.899, 0.8687], ["Mg", 0.7233, 0.9302, 0.7868], ["O", 0.0267, 0.8173, 0.7602], ["O", 0.5261, 0.8296, 0.7893], ["Be", 0.4329, 0.5838, 0.7295], ["O", 0.3041, 0.8428, 0.7788], ["Mg", 0.7189, 0.1171, 0.7351], ["O", 0.4837, 0.8594, 0.6995], ["O", 0.209, 0.7098, 0.7031], ["O", 0.4982, 0.2219, 0.8687], ["Be", 0.6448, 0.3025, 0.7159], ["O", 0.3267, 0.6961, 0.8661], ["Be", 0.9304, 0.819, 0.9457], ["O", 0.5201, 0.5043, 0.6567], ["Be", 0.614, 0.2202, 0.7695], ["Be", 0.3702, 0.8273, 0.9488], ["O", 0.6324, 0.1551, 0.6996], ["O", 0.8956, 0.3466, 0.8041], ["O", 0.8286, 0.6746, 0.9587], ["Be", 0.196, 0.8494, 0.7032], ["O", 0.5039, 0.528, 0.9599], ["O", 0.0364, 0.8542, 0.9215], ["Be", 0.1957, 0.7266, 0.8028], ["Be", 0.582, 0.3606, 0.8866], ["Be", 0.186, 0.1293, 0.669], ["O", 0.8167, 0.817, 0.7991], ["O", 0.2848, 0.636, 0.8056], ["Be", 0.2706, 0.8085, 0.8623], ["Be", 0.8257, 0.2248, 0.8269], ["O", 0.6027, 0.7915, 0.6554], ["O", 0.8156, 0.8097, 0.7395], ["O", 0.7475, 0.9701, 0.7077], ["Mg", 0.6209, 0.0055, 0.9344], ["O", 0.3138, 0.6599, 0.9606], ["Be", 0.614, 0.8357, 0.7029], ["Be", 0.1029, 0.2133, 0.8449], ["O", 0.9969, 0.4791, 0.6586], ["Mg", 0.1434, 0.5007, 0.7318], ["Be", 0.776, 0.7172, 0.825]]}, "definitions": "The barrier for holes is the channel's valence edge less the insulator's, and that for electrons is the insulator's conduction edge less the channel's. By our own rule, the glass's valence edge passes over one filled level for every 20 anions, which in oxides usually puts it 0.2 to 0.7 eV under the highest, and with nitrogen can put it further. Its conduction edge passes over up to as many empty levels that are spread over fewer than ten atoms.", "run_times": ["r²SCAN and HSE06 on the channel's crystal (4 atoms): 11 s on 16 vCPUs (Intel Xeon).", "melt, quench and vibrations of the glass with PET-MAD, 6 runs (146 atoms): 2,640 to 3,391 s each on 4 vCPUs (AMD EPYC).", "r²SCAN relaxation of the glass in the DFT code, 6 runs (146 atoms): 229 to 534 s each on 16 vCPUs (AMD EPYC, Intel Xeon).", "levels of the glass in the DFT code, once with HSE06 and twice with dielectric-dependent PBE0, 6 runs (146 atoms): 226 to 505 s each on 16 vCPUs (AMD EPYC, Intel Xeon).", "melt and quench of the insulator on the channel with PET-MAD, 10 runs (331 atoms): 996 to 1,962 s each on 16 vCPUs (AMD EPYC, Intel Xeon).", "r²SCAN relaxation of the stack in the DFT code, 10 runs (421 atoms): 362 to 646 s each on 16 vCPUs (AMD EPYC, Intel Xeon)."]}